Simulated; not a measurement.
{"formula": "ZnNbO3F", "space_group": "C2/m", "property": "band gap", "method": {"name": "HSE06, without phonons or spin–orbit coupling, but for the values that name the coupling", "program": "dft"}, "notes": ["HSE06's band edges were sought on its k-mesh, at points where the ground state's bands lie at or near their edges, and where its own levels pointed to a narrower gap. So a place that symmetry doesn't fix is usually taken from those bands, and is only rough.", "Coordinates of k are in the reciprocal axes of the conventional cell."], "values": {"band_gap_eV": 5.41, "gap_type": "indirect", "valence_top_at": "near k = (0.96, 0.19, 0)", "conduction_bottom_at": "near k = (0.49, 0, −0.36)", "least_direct_gap_eV": 5.49, "least_direct_gap_at": "zone-boundary point k = (1, 0, 0)", "band_gap_with_spin_orbit_eV": 5.4}, "structure": {"cell": {"a": 13.351, "b": 3.801, "c": 6.634, "beta": 107.28}, "sites": [["Zn", "4i", 0.0891, 0, 0.203], ["Nb", "4i", 0.1824, 0, 0.7856], ["O", "4i", 0.0661, 0, 0.8831], ["O", "4i", 0.1286, 0, 0.5078], ["O", "4i", 0.2748, 0, 0.1481], ["F", "4i", 0.3467, 0, 0.7843]], "relaxed_in": "r²SCAN", "starting_structure": "a calculated one from the Open Quantum Materials Database"}, "ground_state": {"method": "r²SCAN", "program": "dft", "energy_above_hull_meV_per_atom": 21, "band_gap_eV": 4.16, "magnetic_order": "none"}, "notes_on_the_results": {"notes": ["The gap with spin–orbit coupling is HSE06's, less the 0.01 eV that the coupling takes from the gap in r²SCAN on this structure.", "The remaining notes are on the crystal's structure and ground state.", "The crystal's relaxation began in space group P-1 with 12 atoms in the primitive cell, and ended within 0.03 Å of the higher symmetry of space group C2/m."], "on_the_method": {"known_error": "In our tests on 35 oxides of early transition metals to which it gave over 4 eV, HSE06's gap was always wider than the measured one, mostly an edge of absorption, by 1.0 eV on average."}}, "run_times": {"this_property": ["HSE06 single point with band energies (12 atoms, 45 k-points, bands at 12 k-points): 26 s on 16 vCPUs (AMD EPYC).", "r²SCAN+SOC single point with band energies (12 atoms, 60 k-points, with a search for the band edges over many further k-points): 13 s on 16 vCPUs (AMD EPYC).", "Together these used 10 vCPU-minutes.", "Of these, the runs added for a study of the band edges with spin–orbit coupling (methods run: r²SCAN+SOC) used 3.5 vCPU-minutes.", "A calculation may also rest on runs that weren't added for it."]}}